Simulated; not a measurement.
{"formula": "LaPt2SnSi", "space_group": "P4/nmm", "property": "relaxed structure and formation energy", "method": {"name": "r²SCAN", "program": "our DFT code", "known_error": "On alloys and other crystals with few anions or none in our tests, it missed measured formation enthalpies by 0.05 eV per atom and volumes by 1.5% on average. Its competing phases and elements may have used any of our builds. Put on one zero, their energies agreed within 0.13 meV per atom in nine of ten, but about one magnetic run in fifty ended in another state."}, "notes": ["A learned potential took the relaxation's first steps, and DFT finished it. No distortion of lower symmetry was looked for, except any that an order of spins or orbitals brings, so the crystal may be unstable against one.", "The values with spin–orbit coupling rest on a further run, with no atom moved. All the others leave it out. In our tests on six compounds, our DFT code and VASP differed by 0.01 eV per atom on average in the coupling's effect on the formation energy.", "The hull is built from a list of measured and predicted phases of these elements, in the same method. Most of those were relaxed by a learned potential and then loosely by DFT, which in a few left the potential's cell as it was.", "In our tests the cohesive energies of 22 transition metals missed by 0.4 eV per atom on average, and a compound carries its elements' errors in proportion.", "The states at the Fermi level are averaged over about 0.1 eV.", "A label such as Pt1 counts that element's sites, in the structure's order.", "The formation energy is relative to double hcp La, fcc Pt, grey Sn and diamond Si.", "Our list of phases has no other structure of this formula, so none was compared.", "r²SCAN puts grey tin, the reference for Sn, about 0.1 eV per atom too far below white tin, the metal (against the real difference in Mehl et al., arXiv:2010.07168). So a metal's formation energy can be about 0.1 eV too high for each Sn atom, as our fit to measured intermetallics also finds, with a wide scatter. That changes its energy above the hull only where elemental Sn is a competing phase."], "structure": {"origin_choice": 2, "cell": {"a": 4.379, "c": 10.595}, "sites": [["La", "2c", 0.25, 0.25, 0.2334], ["Pt", "2a", 0.75, 0.25, 0], ["Pt", "2c", 0.25, 0.25, 0.6608], ["Sn", "2b", 0.75, 0.25, 0.5], ["Si", "2c", 0.25, 0.25, 0.8853]], "relaxed_in": "r²SCAN", "before_relaxation": {"source": "a calculated one from the Open Quantum Materials Database", "space_group": "P4/nmm", "origin_choice": 2, "cell": {"a": 4.388, "c": 10.699}, "sites": [["La", "2c", 0.25, 0.25, 0.2328], ["Pt", "2a", 0.75, 0.25, 0], ["Pt", "2c", 0.25, 0.25, 0.662], ["Sn", "2b", 0.75, 0.25, 0.5], ["Si", "2c", 0.25, 0.25, 0.8844]]}}, "values": {"formation_energy_eV_per_atom": -1.093, "energy_above_hull_meV_per_atom": 0, "cohesive_energy_eV_per_atom": 5.74, "band_gap_eV": 0.0, "states_at_fermi_level_per_eV_per_atom": 0.54, "unenhanced_sommerfeld_coefficient_mJ_per_K2_per_mol_of_atoms": 1.27, "density_g_per_cm3": 11.05, "volume_Å3_per_atom": 20.32, "magnetic_order": "none", "formation_energy_with_spin_orbit_eV_per_atom": -1.075, "band_gap_with_spin_orbit_eV": 0.0, "states_at_fermi_level_with_spin_orbit_per_eV_per_atom": 0.53, "dimensions_of_bonding": 3, "is_polar": false, "nearest_neighbours_Å": {"Pt–Si": 2.38, "Pt–Sn": 2.77, "La–Pt": 3.29}, "neighbours": {"La": "8 Pt (4 at 3.29 and 4 at 3.30 Å), 4 Si at 3.34 Å and 4 Sn at 3.57 Å [1 more Si at 3.69 Å]", "Pt1": "4 Si at 2.50 Å, 4 Pt at 3.10 Å and 4 La at 3.30 Å", "Pt2": "1 Si at 2.38 Å, 4 Sn at 2.77 Å and 4 La at 3.29 Å", "Sn": "4 Pt at 2.77 Å, 4 Sn at 3.10 Å and 4 La at 3.57 Å [distorted cuboctahedron]", "Si": "5 Pt (1 at 2.38 and 4 at 2.50 Å) and 4 La at 3.34 Å [1 more La at 3.69 Å]"}, "shortest_distances_of_other_pairs_Å": {"Si–Si": 3.94}, "lowest_mixture_of_other_formulas": [{"formula": "LaPt2Si2", "space_group": "P4/nmm", "share_of_atoms": 0.5, "formation_energy_eV_per_atom": -1.189, "structure_is_from": "the Materials Project"}, {"formula": "LaPt2Sn2", "space_group": "P2_1/c", "share_of_atoms": 0.5, "formation_energy_eV_per_atom": -0.991, "structure_is_by_analogy": true}], "energy_above_that_mixture_meV_per_atom": -3}, "notes_on_the_results": {"notes": ["The relaxed crystal is itself among the listed phases, one from OQMD.", "No lower state came from starting with parallel or opposed spins."]}, "run_times": {"relaxation_and_ground_state": ["The learned potential PET-MAD, first guess at the structure, which DFT may not use (10 atoms): 14 s on 4 vCPUs (AMD EPYC).", "Our DFT code, r²SCAN single point, 9 runs (10 atoms): from 8 s (192 k-points, light settings) to 21 s (192 k-points, spin-polarised, light settings) on 4 vCPUs (AMD EPYC), summing to 2.1 min.", "Our DFT code, r²SCAN single point, 3 runs (20 atoms, spin-polarised, light settings): from 16 s (100 k-points) to 33 s (96 k-points) on 16 vCPUs (AMD EPYC), summing to 67 s.", "Our DFT code, r²SCAN relaxation (10 atoms, 196 k-points, 5 steps): 10 s on 16 vCPUs (AMD EPYC).", "Our DFT code, r²SCAN single point with band energies (10 atoms, 256 k-points, bands at 121 k-points): 14 s on 16 vCPUs (AMD EPYC).", "Our DFT code, r²SCAN single point with density of states (10 atoms, 147 k-points, 1,176-point k-mesh for the density of states): 7 s on 16 vCPUs (AMD EPYC).", "Our DFT code, r²SCAN+SOC single point with density of states (10 atoms, 147 k-points, 1,176-point k-mesh for the density of states): 25 s on 16 vCPUs (AMD EPYC).", "Together these used 42 vCPU-minutes."]}}